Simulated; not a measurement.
{"formula": "Sr2NiRh3", "space_group": "R-3m", "property": "plasma frequency and Fermi velocity", "method": {"name": "r²SCAN", "program": "The DFT code and BoltzTraP2 26.3.1", "known_error": "In our tests on 28 metals, its plasma frequencies missed the measured ones by 13% in the median and were mostly too high, most of all in the magnets Fe and FeSn, at 1.7 and 2.6 times the measured."}, "notes": ["BoltzTraP2 interpolated the bands from 5526 irreducible k-points. The sums over the Fermi surface are at 300 K, without spin–orbit coupling, averaged over magnetic domains. The plasma frequency is Drude's, unscreened. All electrons are taken to have one mean free path λ, which isn't calculated. Correlations that make electrons heavier are left out.", "These are the figures of the magnetic order that is given, and can change much with that order."], "caution": "The crystal's structure or ground state is in some doubt; see the notes after the results.", "structure": {"cell": {"a": 5.444, "c": 12.891}, "sites": [["Sr", "6c", 0, 0, 0.375], ["Ni", "3a", 0, 0, 0], ["Rh", "9d", 0.5, 0, 0.5]], "relaxed_in": "r²SCAN", "starting_structure": "a calculated one from the Alexandria database"}, "values": {"plasma_frequency_eV": 3.51, "rms_fermi_velocity_1e5_m_per_s": 3.25, "resistivity_times_mean_free_path_1e-16_ohm_m2": 15.0, "lowest_plasma_frequency_eV": 2.56, "highest_plasma_frequency_eV": 3.9, "resistivity_times_mean_free_path_along_best_axis_1e-16_ohm_m2": 13.2, "resistivity_times_mean_free_path_along_worst_axis_1e-16_ohm_m2": 21.1, "spin_polarisation_of_current_percent": 6}, "ground_state": {"method": "r²SCAN", "program": "dft", "energy_above_hull_meV_per_atom": 10, "magnetic_order": "ferrimagnetic"}, "notes_on_the_results": {"notes": ["The plasma frequency is 3.90 eV in the ab plane and 2.56 along c, with a root mean square of 3.51.", "The resistivity times λ is 13.2 × 10⁻¹⁶ Ω m² in the ab plane and 21.1 along c, with a harmonic mean of 15.0.", "The mean plasma frequency is 2.55 eV for the majority spin and 2.41 eV for the minority spin, which add in squares. In these sums the two spins have 0.33 and 0.49 states per eV and atom, with root-mean-square velocities of 3.71 and 2.90 × 10⁵ m/s. With one relaxation time, the current's spin polarisation is 6%, in favour of the majority spin.", "The remaining notes are on the crystal's structure and ground state.", "DFT often gives a metal weak moments that the real one lacks, so this one's may not be real."]}, "run_times": {"this_property": ["r²SCAN single point with band energies, 25 runs (12 atoms, 512 k-points, spin-polarised): from 58 s (bands at 104 k-points) to 1.8 min (bands at 461 k-points) on 16 vCPUs (AMD EPYC), summing to 33 min.", "BoltzTraP2, band interpolation and Boltzmann transport, 4 runs (12 atoms, 22 bands): from 5 s (104 irreducible k-points) to 20 s (1,957 irreducible k-points) on 4 vCPUs (Intel Xeon), summing to 38 s.", "BoltzTraP2, band interpolation and Boltzmann transport (12 atoms, 22 bands, 5,526 irreducible k-points): 1.9 min on 32 vCPUs (AMD EPYC).", "Together these used 9.7 vCPU-hours."]}}